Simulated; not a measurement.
{"formula": "Cu2ZnSnS4", "space_group": "I-4", "property": "relaxed structure and ground state", "method": {"name": "revPBE+D3", "program": "dft", "in_general": "The crystal is relaxed with density functional theory in a plane-wave PAW code, using revPBE+D3, with spin. That is revPBE, a GGA functional, with the D3(BJ) correction for dispersion forces. DFT starts from a learned potential's guess (PET-MAD or PET-OMat) where that lies near the starting structure, and from the starting structure too where the guess goes far. A few collinear magnetic orders are tried wherever a moment survives, and the relaxation keeps the starting symmetry unless such an order lowers it. All this is at 0 K, for perfectly ordered crystals, without zero-point energy, spin–orbit coupling or a Hubbard U."}, "values": {"volume_Å3_per_atom": 19.3, "density_g_per_cm3": 4.73, "formation_energy_eV_per_atom": -0.43, "band_gap_eV": 0.26, "least_direct_gap_eV": 0.26, "magnetic_order": "none"}, "structure": {"cell": {"a": 5.364, "c": 10.73}, "sites": [["Cu", "2a", 0, 0, 0], ["Cu", "2c", 0, 0.5, 0.25], ["Zn", "2b", 0, 0, 0.5], ["Sn", "2d", 0, 0.5, 0.75], ["S", "8g", 0.2407, 0.2671, 0.3797]], "relaxed_in": "revPBE+D3", "starting_structure": "a measured one from the Crystallography Open Database", "before_relaxation": {"space_group": "I-4", "cell": {"a": 5.434, "c": 10.85}, "sites": [["Cu", "2a", 0, 0, 0], ["Cu", "2c", 0, 0.5, 0.25], ["Zn", "2b", 0, 0, 0.5], ["Sn", "2d", 0, 0.5, 0.75], ["S", "8g", 0.2434, 0.2562, 0.3782]]}}, "measured": ["Measured at 293 K: a = 5.434 Å and c = 10.850 Å (Choubrac et al., Inorganic Chemistry, 2012; COD 4328658). The relaxed volume is 3.6% smaller. In the measured cell, the relaxed fractional coordinates put every atom within 0.07 Å of its measured place."], "notes_on_the_results": {"notes": ["Relaxed Cu₂ZnSnS₄: space group I-4, 8 atoms in the primitive cell, 19.30 Å³ per atom, 4.73 g/cm³", "Neighbours: Cu1 has 4 S at 2.27 Å [CuS₄ tetrahedron]. Cu2 has 4 S at 2.27 Å [CuS₄ tetrahedron, angles 104 to 112°]. Zn has 4 S at 2.32 Å [ZnS₄ tetrahedron]. Sn has 4 S at 2.43 Å [SnS₄ tetrahedron]. S has 2 Cu at 2.27 Å, 1 Zn at 2.32 Å and 1 Sn at 2.43 Å. The shortest Cu–Zn distance is 3.79 Å, Cu–Sn 3.79 Å, Cu–Cu 3.79 Å and Zn–Sn 3.79 Å.", "Formation energy: −0.430 eV per atom, from fcc Cu (space group Fm-3m), hcp Zn (space group P6_3/mmc), white Sn (space group I4_1/amd; revPBE+D3 puts this form 96 meV per atom lower than grey Sn) and orthorhombic S₈ (space group Fddd).", "Magnetism: no moments survive from a start with parallel spins.", "Band gap (revPBE+D3): 0.26 eV, direct, at Γ."]}, "run_times": {"this_calculation": ["revPBE+D3 single point, 5 runs (8 atoms): from 6 s (75 k-points, spin-polarised, light settings) to 12 s (75 k-points, spin-polarised) on 4 vCPUs (AMD EPYC), summing to 48 s.", "revPBE+D3 relaxation (8 atoms, 128 k-points, 5 steps): 13 s on 4 vCPUs (AMD EPYC).", "revPBE+D3 single point with band energies, 3 runs (8 atoms, 128 k-points): from 4 s to 13 s (both of those: bands at 3 k-points) on 4 vCPUs (AMD EPYC), summing to 30 s.", "s-dftd3, D3 dispersion energies at several volumes (8 atoms): 1 s on 4 vCPUs (Intel Xeon).", "Together these used 6.1 vCPU-minutes."]}}